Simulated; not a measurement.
{"formula": "Ca3Ga2Bi4", "space_group": "C2/c", "property": "electric field gradients and quadrupole couplings", "method": {"name": "r²SCAN+rVV10", "program": "dft", "known_error": "These runs use's own PAW data, which differ from the ground state's."}, "notes": ["Spin–orbit coupling is left out, which can move the gradients at and beside Bi. In our tests it moved some heavy elements' by next to nothing, and Bi's in Bi₂Se₃ by over half."], "caution": "Some of these results are doubtful; see the notes after them.", "structure": {"cell": {"a": 14.027, "b": 11.134, "c": 7.179, "beta": 93.39}, "sites": [["Ca", "4e", 0, 0.1049, 0.25], ["Ca", "8f", 0.127, 0.3817, 0.011], ["Ga", "8f", 0.2059, 0.1145, 0.585], ["Bi", "8f", 0.1078, 0.3289, 0.4948], ["Bi", "8f", 0.1446, 0.0982, 0.9354]], "relaxed_in": "r²SCAN+rVV10", "starting_structure": "a guess, made by putting other elements into another crystal's structure, and relaxing or resizing it with learned potentials"}, "values": {"sites": {"Ca1": {"Vzz_1e21_V_per_m2": 0.4, "asymmetry": 0.67, "isotope": "43Ca", "quadrupole_coupling_size_MHz": 0.398, "highest_NQR_line_MHz": 0.081}, "Ca2": {"Vzz_1e21_V_per_m2": 1.49, "asymmetry": 0.25, "isotope": "43Ca", "quadrupole_coupling_size_MHz": 1.47, "highest_NQR_line_MHz": 0.313}, "Ga": {"Vzz_1e21_V_per_m2": 2.84, "asymmetry": 0.49, "isotope": "69Ga", "quadrupole_coupling_size_MHz": 11.7, "highest_NQR_line_MHz": 6.09}, "Bi1": {"Vzz_1e21_V_per_m2": -39.2, "asymmetry": 0.52, "Vzz_axis": "at 79° to its shortest bond (to Ga)", "isotope": "209Bi", "quadrupole_coupling_size_MHz": 400, "highest_NQR_line_MHz": 65.3}, "Bi2": {"Vzz_1e21_V_per_m2": -46.7, "asymmetry": 0.9, "Vzz_axis": "at 86° to its shortest bond (to Ga)", "isotope": "209Bi", "quadrupole_coupling_size_MHz": 476, "highest_NQR_line_MHz": 74.0}}}, "ground_state": {"method": "r²SCAN+rVV10", "program": "dft", "energy_above_hull_meV_per_atom": 68, "magnetic_order": "none"}, "notes_on_the_results": {"notes": ["The gradients are for atoms at rest. Vzz is the tensor's principal value of largest size. A coupling is the size of eQVzz/h, for the isotope's tabulated quadrupole moment Q (Stone, IAEA, INDC(NDS)-0833, 2021, and for Bi arXiv:2503.19488). A site's number counts its element's sites in the structure's order.", "By Löwdin's projections in the DFT code, Bi1's p orbital along the axis of Vzz holds 1.46 electrons, and the two across it 1.18 each on average; Bi2's p orbital along the axis of Vzz holds 1.46 electrons, and the two across it 1.16 each on average. These counts move charge from anions to cations, so they compare only between sites with like neighbours, and to about 0.03 electron. In our tests such counts followed large changes of a gradient, but not always those of about 10%.", "At Ca1, Ca2 and Ga, a coarser mesh of k-points may change the gradient by up to a quarter, or by 0.04 × 10²¹ V/m² where it is small.", "Where the asymmetry is near 1, Vzz's sign and axis say little.", "The remaining notes are on the crystal's structure and ground state.", "The ground state's bands, in r²SCAN+rVV10, touch or overlap only slightly, and that functional can close a real gap."]}, "run_times": {"this_property": ["r²SCAN+rVV10 single point with electric field gradients (18 atoms, 320 k-points): 64 s on 16 vCPUs (Intel Xeon).", "r²SCAN+rVV10 single point with electric field gradients on a coarser k-mesh as a check (18 atoms, 180 k-points): 59 s on 4 vCPUs (Intel Xeon).", "r²SCAN+rVV10 single point (18 atoms, 80 k-points): 28 s on 16 vCPUs (Intel Xeon).", "Together these used 28 vCPU-minutes."]}}